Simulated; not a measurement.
{"subject": "Segregation of N as an interstitial to the Σ3 (112)[1-10] symmetric tilt boundary of NiAl (CsCl type)", "series": ["Guests as interstitials at the Σ3 (112)[1-10] symmetric tilt boundary of NiAl (CsCl type), in which the guest changes", "N as an interstitial at the grain boundaries of NiAl (CsCl type), in which the boundary changes"], "method": "Plane-wave PAW r²SCAN, at a cutoff of 510 eV, with no spin–orbit coupling, zero-point energy or entropy. The periodic cell has 176 sites and one guest for every 0.80 nm² of the boundary, 9.5 Å from its images. Its size is fixed, and its second boundary, whose atoms are held, is 13.0 Å away. The learned potential PET-MAD proposed forms at the boundary from 65 starts. r²SCAN relaxed 6 of those forms, mostly the likeliest to be lowest. The perfect crystal, in a cell of 128 sites, was searched likewise. Throughout, the perfect crystal included, the guest is an added atom. It may prefer another sort of site, which isn't compared here. A guest beside a vacancy wasn't tried, and a large one may lie lower there. Relaxations ran to 0.015 eV/Å, looser than the program's default, on 5 k-points with a Gaussian smearing of 0.25 eV. Each energy is a single point on 29 k-points, at a smearing of 0.15 eV, with a search for lower electronic states, extrapolated to no smearing. In those the program solves a few k-points and interpolates to the rest, which isn't its default, and the search's trials take a coarser mesh. The other cells' meshes are about as dense. The other methods are such single points on r²SCAN's lowest structures, scaled to their own volume of NiAl: PBEsol (480 eV, lengths × 0.9993) and RPBE (480 eV, lengths × 1.0186). Neighbours are an element's atoms up to 1.25 times as far as its nearest. A Bader charge is left out where the program warned that the basins are ill-defined. A segregation energy is a form's energy less that of the guest's lowest form in the perfect crystal, so a negative one means that the boundary binds it. Whether the guest would dissolve or precipitate isn't tested.", "known_errors": "In our tests on 6 cases in conducting compounds, twice the area moved the lowest segregation energy by 0.03 eV on average (3% of the mean size, and at most 0.05 eV), and the change in the work of separation by 0.02 eV on average (2% of the mean size, and at most 0.03 eV). Harder searches on other potentials found a form over 0.05 eV lower, in the bulk or at the boundary, in 1 of 20 random cases, and on the faces in 1 of 20. The wider cells were of NiAl, RuAl and TiN, the searches were in those, ZrN and TaN, and neither had a silicide or an antisite. An added guest in a conducting compound has many forms. ", "lab_check": "Too few measurements could be compared to pass or fail our segregation energies in conducting compounds. Against the only one, a loosely measured free energy in NiAl, r²SCAN bound the guest too strongly, by 438% of the measured size.", "clean_boundary": {"method": "r²SCAN", "crystal": "CsCl type", "sigma": 3, "disorientation_deg": 60.0, "energy_J_m2": 0.427, "excess_volume_A": 0.12, "work_of_separation_J_m2": 3.9, "roomiest_hole_radius_A": 1.81, "roomiest_hole_radius_in_the_bulk_A": 1.6, "repeat_in_coincidence_cells": 1, "found_by": "A search of 1,011 trials on interatomic potentials, ranked by the learned PET-MAD, varied the grains' slide, the boundary's number of atoms and its repeat, at the crystal's composition. r²SCAN relaxed the lowest candidates, and this is the lowest of those that ended soundly, or the simplest that ties with it."}, "in_the_perfect_crystal": [{"form": "interstitial", "r²SCAN": {"nearest_site_of_the_clean_cell_A": 1.43, "guest_to_neighbours_A": {"Ni": [1.85, 1.85], "Al": [1.98, 1.98, 1.98, 1.98]}, "guest_Voronoi_volume_A3": 7.3, "largest_move_of_the_host_A": 0.42, "guest_Bader_charge_e": -2.29}}, {"form": "interstitial", "r²SCAN": {"nearest_site_of_the_clean_cell_A": 1.43, "guest_to_neighbours_A": {"Al": [1.79, 1.79], "Ni": [2.0, 2.0, 2.0, 2.0]}, "guest_Voronoi_volume_A3": 7.2, "largest_move_of_the_host_A": 0.35, "guest_Bader_charge_e": -1.92, "above_the_lowest_eV": 0.16}}], "at_the_boundary": [{"form": "interstitial, on the plane", "such_places_per_nm2": 4.98, "r²SCAN": {"nearest_site_of_the_clean_cell_A": 1.74, "guest_to_neighbours_A": {"Ni": [1.89, 1.89], "Al": [1.9, 1.9, 2.05, 2.05]}, "guest_Voronoi_volume_A3": 7.4, "largest_move_of_the_host_A": 0.15, "guest_Bader_charge_e": -2.33, "segregation_energy_eV": -0.69}}, {"form": "interstitial, on the plane", "such_places_per_nm2": 4.98, "r²SCAN": {"nearest_site_of_the_clean_cell_A": 1.7, "guest_to_neighbours_A": {"Al": [1.84, 1.84], "Ni": [1.91, 1.91, 2.14, 2.14]}, "guest_Voronoi_volume_A3": 7.6, "largest_move_of_the_host_A": 0.15, "guest_Bader_charge_e": -1.92}}, {"form": "interstitial, 1.1 Å from the plane", "such_places_per_nm2": 9.96, "r²SCAN": {"nearest_site_of_the_clean_cell_A": 1.39, "guest_to_neighbours_A": {"Ni": [1.87, 1.89], "Al": [1.91, 1.97, 2.01, 2.04]}, "guest_Voronoi_volume_A3": 7.4, "largest_move_of_the_host_A": 0.49, "guest_Bader_charge_e": -2.33}}, {"form": "interstitial, 1.7 Å from the plane", "such_places_per_nm2": 19.91, "r²SCAN": {"nearest_site_of_the_clean_cell_A": 1.3, "guest_to_neighbours_A": {"Ni": [1.86, 1.88], "Al": [1.91, 2.0, 2.01, 2.03]}, "guest_Voronoi_volume_A3": 7.5, "largest_move_of_the_host_A": 0.63}}, {"form": "interstitial, 3.6 Å from the plane", "such_places_per_nm2": 9.96, "r²SCAN": {"nearest_site_of_the_clean_cell_A": 1.44, "guest_to_neighbours_A": {"Ni": [1.85, 1.86], "Al": [1.95, 1.98, 1.98, 2.01]}, "guest_Voronoi_volume_A3": 7.3, "largest_move_of_the_host_A": 0.42, "guest_Bader_charge_e": -2.28}}, {"form": "interstitial, 3.1 Å from the plane", "such_places_per_nm2": 19.91, "r²SCAN": {"nearest_site_of_the_clean_cell_A": 1.42, "guest_to_neighbours_A": {"Ni": [1.86, 1.86], "Al": [1.92, 1.97, 1.98, 2.01]}, "guest_Voronoi_volume_A3": 7.3, "largest_move_of_the_host_A": 0.45, "guest_Bader_charge_e": -2.29}}], "lowest_form": {"segregation_energy_eV": {"r²SCAN": -0.69, "PBEsol": -0.65, "RPBE": -0.62}, "agreement": "The methods agree on the sign. In r²SCAN, PBEsol and RPBE the boundary binds the guest. They span 0.07 eV, or 10% of the largest."}, "cohesion": {"method": "The cell is parted at a weak cut, though not the weakest, by 13 Å of vacuum, with a dipole correction, and relaxed. The change in the work of separation is the guest's energy on the faces less that in its lowest form at the boundary (Rice and Wang's measure), so a positive one strengthens it and a negative one embrittles it. This is ideal brittle parting, with no plasticity, and it matters only as far as the guest gathers there. r²SCAN relaxed 3 of the potential's forms on the faces.", "lab_check": "Too few measurements could be compared to pass or fail our changes to cohesion in conducting compounds. r²SCAN had the right sign for 0 of 2 guests that mechanical tests find to strengthen NiAl's boundaries, or for 2 of 2 with the guest left where the cut finds it. No other compound was checked.", "with_the_guest_in_its_lowest_form_on_or_just_under_either_face": {"form": "added, 0.3 Å beyond the outermost plane of a face that ends in Al and Ni", "r²SCAN": {"guest_to_neighbours_A": {"Al": [1.89, 1.89, 1.95], "Ni": [1.98]}, "largest_move_of_the_host_A": 0.23, "guest_Bader_charge_e": -2.12, "change_in_work_function_eV": -0.03, "segregation_energy_eV": -1.79}, "change_in_work_of_separation_eV_per_guest": {"r²SCAN": -1.11, "PBEsol": -1.02, "RPBE": -1.12}, "at_this_coverage": {"r²SCAN": {"J_m2": -0.22, "percent_of_the_clean_work": -5.7}}, "agreement": "The methods agree on the sign. In r²SCAN, PBEsol and RPBE it lowers the work of this parting, which may not be the easiest. They span 0.10 eV, or 9% of the largest."}, "with_the_guest_left_where_that_cut_finds_it": "the same form"}, "structure": {"about": "The lowest form at the boundary, relaxed in r²SCAN, in Å, from the guest outwards. The boundary is normal to z.", "cell": [[8.1, 4.96, 0.0], [-8.1, 4.96, 0.0], [0.0, 0.0, 25.951]], "atoms": "N 0.00 0.00 0.00; Ni -0.01 1.31 1.37; Ni -0.01 1.31 -1.37; Al -0.01 -1.35 -1.33; Al -0.01 -1.36 1.33; Al 2.02 0.31 0.00; Al -2.03 0.32 0.00; Ni 2.13 -2.19 0.00; Ni -2.15 -2.19 0.00; Ni 2.06 -0.47 2.41; Ni 2.06 -0.47 -2.41; Ni -2.07 -0.47 -2.41; Ni -2.07 -0.47 2.41; Ni 2.05 2.83 0.00; Ni -2.06 2.83 0.00; Al -0.01 0.35 3.60; Al -0.01 0.35 -3.60; Al 2.04 2.02 2.41; Al 2.04 2.02 -2.41; Al -2.05 2.02 -2.41; Al -2.05 2.02 2.41; Al -0.01 3.70 1.31; Al -0.01 3.70 -1.31; Ni -0.01 -3.74 -1.26; Ni -0.01 -3.74 1.26; Ni -0.01 -2.13 3.59; Ni -0.01 -2.13 -3.59; Al 2.03 -2.95 2.39; Al 2.03 -2.95 -2.39; Al -2.04 -2.95 2.39; Al -2.04 -2.95 -2.39; Ni 4.02 1.20 1.27; Ni 4.02 1.20 -1.27; Ni -4.03 1.20 -1.27; Ni -4.03 1.20 1.27; Al 4.05 -1.30 1.32; Al 4.05 -1.30 -1.32; Al -4.06 -1.30 -1.32; Al -4.06 -1.30 1.32; Ni -0.01 2.80 3.56; Ni -0.01 2.80 -3.56; Ni 2.03 1.18 4.75; Ni 2.03 1.18 -4.75; Ni -2.04 1.18 -4.75; Ni -2.04 1.18 4.75; Al 2.02 -1.30 4.75; Al 2.02 -1.30 -4.75; Al -2.03 -1.30 -4.75; Al -2.03 -1.30 4.75; Al 4.06 0.36 3.58; Al 4.06 0.36 -3.59; Al -4.07 0.36 -3.58; Al -4.07 0.36 3.58; Al -0.01 -4.60 3.57; Al -0.01 -4.60 -3.57; Ni 4.05 -2.14 3.60; Ni 4.05 -2.14 -3.60; Ni -4.06 -2.14 3.60; Ni -4.06 -2.14 -3.60; Ni -0.01 -0.49 -5.91; Ni -0.01 -0.49 5.91; Al 6.06 0.34 0.00; Al -6.07 0.34 0.00; Al -0.01 2.00 5.92; Al -0.01 2.00 -5.92; Al 2.01 3.66 4.74; Al 2.01 3.66 -4.74; Al -2.02 3.66 4.73; Al -2.02 3.66 -4.74; Ni 6.06 -0.45 2.36; Ni 6.06 -0.45 -2.37; Ni -6.07 -0.45 2.36; Ni -6.07 -0.45 -2.36; Al -0.01 -2.96 5.92; Al -0.01 -2.96 -5.92; Ni 4.05 -0.49 5.90; Ni 4.05 -0.49 -5.90; Ni -4.06 -0.49 -5.90; Ni -4.06 -0.48 5.90; Al 2.02 0.36 7.08; Al 2.02 0.36 -7.08; Al -2.03 0.36 -7.08; Al -2.03 0.36 7.08; Ni -0.01 4.47 5.89; Ni -0.01 4.47 -5.89; Al 4.05 2.00 5.93; Al 4.05 2.00 -5.93; Al -4.06 2.00 -5.93; Al -4.06 2.00 5.93; Ni 2.02 -2.12 7.11; Ni 2.02 -2.12 -7.11; Ni -2.03 -2.12 -7.11; Ni -2.03 -2.12 7.11; Ni 6.07 1.18 -4.75; Ni 6.07 1.18 4.75; Ni -6.08 1.18 -4.75; Ni -6.09 1.18 4.75; Ni 2.02 2.85 7.10; Ni 2.02 2.85 -7.10; Ni -2.03 2.85 7.10; Ni -2.03 2.85 -7.10; Ni -0.01 1.18 8.25; Ni -0.01 1.18 -8.25; Al -0.01 -1.30 -8.26; Al -0.01 -1.30 8.26; Al -0.01 3.66 8.25; Al -0.01 3.66 -8.25; Ni -0.01 -3.77 8.26; Ni -0.01 -3.77 -8.26; Ni 4.04 1.19 8.25; Ni 4.04 1.19 -8.25; Ni -4.06 1.18 8.25; Ni -4.06 1.19 -8.25; Al 4.05 -1.30 8.26; Al 4.05 -1.30 -8.26; Al -4.06 -1.30 -8.26; Al -4.06 -1.30 8.26; Al 6.07 0.36 7.07; Al 6.07 0.36 -7.07; Al -6.08 0.36 -7.07; Al -6.08 0.36 7.07; Ni 2.02 -0.46 9.40; Ni 2.02 -0.46 -9.40; Ni -2.03 -0.46 9.40; Ni -2.03 -0.46 -9.40; Al 2.02 2.00 -9.42; Al 2.02 2.00 9.42; Al -2.03 2.00 9.42; Al -2.03 2.00 -9.42; Al 2.02 -2.96 -9.42; Al 2.02 -2.96 9.42; Al -2.03 -2.96 -9.42; Al -2.03 -2.96 9.42; Al -0.01 0.35 10.60; Al -0.01 0.35 -10.60; Ni -0.01 -2.15 -10.63; Ni -0.01 -2.15 10.63; Ni -0.01 2.82 -10.62; Ni -0.01 2.82 10.62; Ni 6.07 -0.46 9.40; Ni 6.07 -0.46 -9.40; Ni -6.08 -0.46 -9.40; Ni -6.08 -0.46 9.40; Al 4.04 0.35 10.59; Al 4.05 0.35 -10.60; Al -4.06 0.35 10.60; Al -4.06 0.35 -10.60; Al -0.01 -4.61 -10.60; Al -0.01 -4.61 10.60; Ni 4.04 -2.15 -10.62; Ni 4.04 -2.15 10.62; Ni -4.06 -2.15 -10.62; Ni -4.06 -2.15 10.63; Al 2.02 -1.31 -11.67; Al 2.02 -1.31 11.67; Al -2.03 -1.31 -11.67; Al -2.03 -1.31 11.67; Ni 2.02 1.13 -11.72; Ni 2.02 1.13 11.72; Ni -2.03 1.13 -11.72; Ni -2.03 1.13 11.72; Al 2.02 3.65 -11.67; Al 2.02 3.65 11.67; Al -2.03 3.65 -11.67; Al -2.03 3.65 11.67; Ni -0.01 -0.47 -12.98; Al -0.01 2.00 -12.98; Ni 6.07 1.13 -11.72; Ni 6.07 1.13 11.72; Ni -6.08 1.13 -11.72; Ni -6.08 1.13 11.72; Al -0.01 -2.96 -12.98; Ni 4.04 -0.47 -12.98; Ni -4.06 -0.47 -12.98; Ni -0.01 4.49 -12.98; Al 4.04 2.00 -12.98; Al -4.06 2.00 -12.98"}, "run_times": ["relaxations with the learned potential PET-MAD, which propose the guest's sites, 3 runs (128 to 176 atoms): 113 to 365 s each on 16 vCPUs (AMD EPYC, Intel Xeon).", "r²SCAN relaxation, 14 runs (128 to 177 atoms): 128 to 485 s each on 8 vCPUs (AMD EPYC).", "r²SCAN single point, with a search for lower electronic states, in the DFT code, 8 runs (128 to 177 atoms): 34 to 77 s each on one H200.", "PBEsol stresses of the perfect crystal, for its lattice, in the DFT code (2 atoms): 5 s on 16 vCPUs (AMD EPYC).", "PBEsol single point, with a search for lower electronic states, in the DFT code, 3 runs (129 to 176 atoms): 22 to 37 s each on one H100.", "PBEsol single point, with a search for lower electronic states, in the DFT code, 3 runs (128 to 177 atoms): 19 to 34 s each on one H200.", "RPBE stresses of the perfect crystal, for its lattice, in the DFT code (2 atoms): 7 s on 16 vCPUs (AMD EPYC).", "RPBE single point, with a search for lower electronic states, in the DFT code, 6 runs (128 to 177 atoms): 21 to 36 s each on one H100.", "r²SCAN single point, with a search for lower electronic states, in the DFT code, 4 runs (176 to 177 atoms): 49 to 73 s each on one H100.", "r²SCAN relaxation, 4 runs (176 to 177 atoms): 13 to 16 s each on one H200.", "r²SCAN relaxation (177 atoms): 13 s on one H100."]}